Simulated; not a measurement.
{"property": "adsorption energy", "adsorbate": "W(NtBu)2(NMe2)2", "adsorbate_name": "bis(tert-butylimido)bis(dimethylamido)tungsten", "adsorbate_formula": "C12H30N4W", "surface": "a free monolayer of h-BN", "series": ["Adsorption of compounds of W on a free monolayer of h-BN, changing the ligands", "Adsorption of W(NtBu)2(NMe2)2 on layered materials, changing the material"], "definition": "The energy of the slab with one adsorbate, less those of the relaxed clean slab and the free adsorbate, so that a negative one means binding. It has no zero-point, thermal or spin–orbit term.", "method": "Plane-wave PAW DFT, with a dipole correction and Gaussian smearing of 0.01 eV, extrapolated to none. r²SCAN+rVV10 relaxed the slabs at a cutoff of 570 eV with the Γ point. rev-vdW-DF2, RPBE-D3, HSE06-D3 and ωB97M-V are self-consistent single points on those structures, at 510 eV (570 for ωB97M-V). D3 is the dftd3 library's, with zero damping for RPBE and Becke–Johnson damping for HSE06. The free adsorbate is in a box, at Γ, relaxed from a conformer that the learned potential OrbMol chose. The DFT code's cutoffs are the middle of a smooth edge, and its single points have its search for lower electronic states. The slab's runs have no spin, and that with the adsorbate was tested for a magnetic state.", "slab": "The sheet has the bulk crystal's lattice, and one atom is held so that it can't drift. Its cell has 25 B and 25 N, and one adsorbate on one side, which is 0.74 per nm².", "search": "The learned potential PET-MAD with D3 and another learned potential proposed poses from 240 starts and 48 further moves. DFT took a few steps in 10 trials, and went on to relax 4. The search was for the whole molecule, and didn't look for its reactions, whose products may lie much lower. Starts were put in contact, so a barrier may lie between the gas and a structure here.", "known_errors": "Against 9 measured energies of hydrocarbons, N₂ and CO on graphite or graphene, r²SCAN+rVV10 passed our check. It missed them by 0.01 eV on average (3% of their mean), and changes between like cases by 0.02 eV (7%). The other methods' errors in the energies were 6% in rev-vdW-DF2 and 6% in RPBE-D3. None of those adsorbates had W, so this case counts as unchecked. In 76 adsorptions of molecules on silicon and, less often, its oxide and nitride, mostly weak ones, the mean differences from our values corrected to CCSD(T) were 8% (0.05 eV) for r²SCAN+rVV10, 10% for rev-vdW-DF2, 12% for ωB97M-V, 15% for RPBE-D3 and 17% for HSE06-D3. In 70 random cases, two searches that were at least as thorough as this one differed by over 0.05 eV in five (by up to 1.2 eV, or about 50%), and in a sixth only one of them found a minimum with the molecule whole. So a lower structure is missed in a few per cent or more. In 25 cases, 1.3 to 2 times the area moved the energy by 0.02 eV on average (1%), and 0.19 at most. In 27 cases on nine crystalline faces, a slab half as thick again moved it by 0.01 eV on average (1%) and 0.08 at most, but on rutile TiO₂(110) the thickness moved it by up to 0.3 eV (12%).", "adsorption_energy_eV": {"r²SCAN+rVV10": -0.78, "rev-vdW-DF2": -0.74, "RPBE-D3": -0.78, "HSE06-D3": -0.88, "ωB97M-V": -0.94}, "agreement": "The 5 functionals agree on the sign. They span 0.20 eV, or 26% of r²SCAN+rVV10's value.", "log10_of_the_desorption_rate_per_s": {"about": "Only an estimate, which takes the binding energy for the barrier. Its prefactor of 1e16 per second is assumed, and could be off by two or three powers of ten. Each 0.1 eV of error in the energy is about another, and r²SCAN+rVV10 mostly binds too strongly, so the true rate is probably higher, and may lie outside the range. A reaction may come first.", "150 °C": {"r²SCAN+rVV10": 7, "range_over_the_functionals": [5, 7]}, "300 °C": {"r²SCAN+rVV10": 9, "range_over_the_functionals": [8, 9]}}, "in_r²SCAN+rVV10": {"geometry": {"about": "A bond here is a distance within 0.4 Å of the sum of two covalent radii, or 0.3 Å with H.", "binding": "No atom of it is within bonding distance of the surface, and it has no ordinary hydrogen bond.", "pair_that_comes_nearest_to_a_bond_ang": {"adsorbate H to surface B": 2.72}, "height_of_its_lowest_C_over_the_outermost_B_and_N_ang": 3.38, "largest_move_in_the_slab_but_for_H_ang": {"N": 0.03}, "shortest_distance_to_its_periodic_images_ang": 3.96}, "parts_of_the_energy_eV": {"straining_the_slab": 0.0, "straining_the_adsorbate": 0.01, "between_its_periodic_images_without_the_slab": -0.03, "joining_the_two_in_those_shapes": -0.76}, "rVV10's_term_within_the_whole_eV": -0.59, "bader_charges_e": {"net_on_the_adsorbate's_atoms": 0.0}, "dipole_of_the_free_adsorbate_debye": 0.48, "shift_of_the_vacuum_level_on_adsorption_eV": -0.09, "structure": {"about": "In Å, from the slab's nearest atom, with z along the outward normal.", "cell_ang": [[12.503, 0.0, 0.0], [-6.251, 10.828, 0.0], [0.0, 0.0, 24.0]], "adsorbate": ["W 1.26 -3.30 5.11", "C -2.26 -4.14 3.37", "C -1.32 -4.95 4.27", "C -0.72 -6.11 3.48", "C -2.09 -5.49 5.48", "N -0.28 -4.07 4.73", "H -1.70 -3.69 2.55", "H -2.72 -3.33 3.94", "H -3.05 -4.77 2.96", "H -0.07 -6.71 4.12", "H -1.50 -6.76 3.07", "H -0.12 -5.73 2.65", "H -2.53 -4.66 6.05", "H -1.42 -6.04 6.14", "H -2.90 -6.15 5.16", "C 3.07 -6.18 3.42", "C 3.74 -5.09 4.25", "C 4.45 -5.71 5.46", "C 4.75 -4.31 3.40", "N 2.75 -4.16 4.72", "H 2.37 -6.75 4.03", "H 2.51 -5.73 2.59", "H 3.82 -6.87 3.00", "H 4.93 -4.94 6.06", "H 3.73 -6.24 6.09", "H 5.21 -6.42 5.12", "H 4.23 -3.81 2.58", "H 5.50 -4.99 2.98", "H 5.25 -3.56 4.00", "C 2.52 -0.92 3.72", "N 1.30 -1.61 4.10", "C 0.12 -0.86 3.72", "H 2.62 0.04 4.25", "H 3.40 -1.53 3.96", "H 2.53 -0.71 2.65", "H 0.08 0.10 4.26", "H -0.78 -1.42 3.94", "H 0.14 -0.63 2.65", "C 0.08 -2.87 7.87", "N 1.27 -2.99 7.05", "C 2.48 -2.88 7.84", "H -0.81 -2.99 7.27", "H 0.04 -1.88 8.36", "H 0.07 -3.63 8.66", "H 3.36 -3.02 7.22", "H 2.50 -3.65 8.64", "H 2.55 -1.90 8.33"], "nearest_atoms_of_the_slab": ["B 0.00 0.00 0.00", "B 2.50 0.00 0.01", "B 5.00 -4.33 -0.03", "B -2.50 -4.33 -0.04", "N -2.50 -2.89 -0.05", "N 5.00 -2.89 -0.02", "N 1.25 -0.72 0.00", "N 3.75 -0.72 0.00", "N 3.75 -5.05 -0.03", "N -1.25 -5.05 -0.03", "B 2.50 -4.33 -0.01", "N 1.25 -5.05 0.00", "B 3.75 -6.50 -0.01", "B 1.25 -6.50 -0.01", "B -1.25 -6.50 -0.01", "N 2.50 -7.22 -0.01", "N -1.25 -0.72 -0.01", "B 0.00 -4.33 -0.01", "B -1.25 -2.16 -0.02", "N 0.00 -7.22 0.00", "N -3.75 -5.05 -0.03", "N 6.25 -5.05 -0.02", "B 3.75 -2.16 -0.01", "N 0.00 -2.89 0.00", "N 2.50 -2.89 0.00", "N 5.00 -7.22 0.00", "B 1.25 -2.17 0.01", "N -2.50 -7.22 0.01"]}}, "orbital_levels_from_the_vacuum_eV": {"about": "A thin slab's edges differ from a thick crystal's, and may be those of either face. An empty level within 1.2 eV of the vacuum is left out.", "r²SCAN+rVV10": {"clean_slab_over_the_whole_zone": {"highest_filled": -6.03}, "free_adsorbate": {"highest_filled": -4.67}, "clean_slab_on_the_mesh": {"highest_filled": -6.44}, "with_the_adsorbate_on_the_mesh": {"highest_filled": -4.65, "shares_of_those_on_the_adsorbate": [1.0]}}, "HSE06": {"clean_slab_over_the_whole_zone": {"highest_filled": -6.57}, "free_adsorbate": {"highest_filled": -5.24}, "clean_slab_on_the_mesh": {"highest_filled": -7.0}, "with_the_adsorbate_on_the_mesh": {"highest_filled": -5.21, "shares_of_those_on_the_adsorbate": [1.0]}}}, "runs_below": "They are those on the slab with its adsorbate, and any that ran out of memory. The references' had like inputs, and are left out with their warnings. The first steps were stopped after six on purpose, which the DFT code can call a failure.", "run_times": ["relaxations with a learned potential, and not DFT (97 atoms): 46 s on one shared H100.", "search for poses with the learned potential PET-MAD-S 1.6.0 and D3 (97 atoms): 1,959 s on 16 vCPUs (AMD EPYC).", "r²SCAN+rVV10 first steps from several poses in the DFT code, 3 runs (97 atoms): 104 to 580 s each on 8 vCPUs (AMD EPYC, Intel Xeon).", "r²SCAN+rVV10 relaxation, 4 runs (97 atoms): 20 to 165 s each on 8 vCPUs (AMD EPYC, Intel Xeon).", "r²SCAN+rVV10 single point, 2 runs (97 atoms): 128 to 181 s each on 8 vCPUs (AMD EPYC, Intel Xeon).", "rev-vdW-DF2 and RPBE single points (97 atoms): 35 s on 8 vCPUs (AMD EPYC).", "HSE06 single point (97 atoms): 319 s on 8 vCPUs (Intel Xeon).", "ωB97M-V single point (97 atoms): 1,377 s on 8 vCPUs (Intel Xeon)."]}